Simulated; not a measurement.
{"formula": "CaTa2O6", "space_group": "P-31m", "property": "lattice thermal conductivity", "of": {"temperature_K": 300}, "method": {"name": "harmonic phonons by finite displacements in r²SCAN", "program": "Our DFT code for the forces and phonopy 4.13 for the interpolation, with our own scripts for the force constants and sums", "known_error": "In our tests of r²SCAN, 11 of 136 crystals with a measured structure had an imaginary mode, and in 7 crystals whose lowest mode was at 20i to 73i cm⁻¹, VASP's lay within 9 cm⁻¹ of it."}, "notes": ["The values leave out spin–orbit coupling.", "The remaining notes are on the crystal's structure and ground state.", "In a wide-gap oxide of Ti, V, Nb, Ta, Mo or W, the gap in r²SCAN is typically 0 to 15% below the measured edge of absorption, by our tests."], "caution": "Some of these results are doubtful; see the notes after them.", "values": {"conductivity_W_per_m_K": null}, "structure": {"cell": {"a": 5.277, "c": 4.96}, "sites": [["Ca", "1a", 0, 0, 0], ["Ta", "2d", "1/3", "2/3", 0.5], ["O", "6k", 0.37, 0, 0.283]], "relaxed_in": "r²SCAN", "starting_structure": "a calculated one from the Alexandria database"}, "ground_state": {"method": "r²SCAN", "program": "our DFT code", "energy_above_hull_meV_per_atom": 46, "magnetic_order": "none"}, "notes_on_the_results": {"notes": ["No conductivity was calculated, since the Boltzmann equation needs every phonon to be real.", "There are imaginary modes at 1 of the 8 wavevectors that were calculated. The lowest calculated mode is 30i cm⁻¹ at Γ. It has 100% of its kinetic energy on Ta, and moves the atoms mostly along c. Ta moves furthest. So the crystal would distort at 0 K, unless zero-point motion prevents it. Heat can make such a structure stable, which harmonic phonons can't show.", "The remaining notes are on the crystal's structure and ground state.", "The crystal lies 46 meV per atom above another structure of this formula, a measured one (COD 9012587) in space group Pnma."]}, "run_times": {"this_property": ["Our DFT code, r²SCAN single point, 29 runs: from 5 s (9 atoms, 96 k-points) to 20 s (18 atoms, 48 k-points) on 4 vCPUs (AMD EPYC), summing to 7.0 min.", "Our DFT code, r²SCAN single point, 25 runs: from 10 s (27 atoms, 32 k-points) to 31 s (54 atoms, 16 k-points) on 16 vCPUs (AMD EPYC), summing to 7.5 min.", "Our DFT code, r²SCAN DFPT permittivity and Born charges with their ground state (9 atoms, 96 k-points, further k-points of its own for the field's response): 15 s on 4 vCPUs (AMD EPYC).", "phonopy, phonon spectrum and thermal properties from given force constants (9 atoms): 3 s on 4 vCPUs (Intel Xeon).", "phonopy, phonon density of states from given force constants (9 atoms): 2 s on 4 vCPUs (Intel Xeon).", "Together these used 2.5 vCPU-hours."]}}